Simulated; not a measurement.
{"formula": "Y2Co3Si", "space_group": "R-3m", "property": "magnetic ordering temperature, exchange couplings and magnons", "method": {"name": "r²SCAN linear response, with a classical Monte Carlo", "program": "The DFT code and UppASD 6.0.2"}, "notes": ["The spins are turned slightly, with all the electrons free to relax, and the energy is mapped on E = −Σ J e·e over pairs of unit vectors, so a positive J favours parallel spins.", "The Curie–Weiss temperature is much rougher than an ordering temperature, and can have the wrong sign where couplings compete.", "A coupling's neighbours are the number of such pairs that an atom of its first site has, on average.", "The remaining notes are on the crystal's structure and ground state.", "r²SCAN puts the magnetic metals Cr, Fe and Co too low in energy beside many of their compounds, so one that has been made can seem unstable, most of all where that element is among its competing phases.", "r²SCAN can give a metal moments that are too large, or that the real one lacks, and can choose the wrong order."], "caution": "Some of these results are doubtful; see the notes after them.", "structure": {"cell": {"a": 5.164, "c": 12.172}, "sites": [["Y", "6c", 0, 0, 0.3785], ["Co", "9d", 0.5, 0, 0.5], ["Si", "3a", 0, 0, 0]], "relaxed_in": "r²SCAN", "starting_structure": "a calculated one from the Materials Project"}, "values": {"curie_temperature_K": 467, "mean_field_temperature_K": 606, "curie_weiss_temperature_K": 606, "model_keeps_the_order": true, "magnon_bandwidth_meV": 545, "spin_wave_stiffness_meV_Å2": 939, "exchange_stiffness_pJ_per_m": 11, "mean_spins_with_what_they_induce_μB": {"Co": 0.91}, "chief_couplings": [{"pair": "Co–Co", "distance_Å": 2.58, "neighbours": 4, "J_meV": 28.2}, {"pair": "Co–Co", "distance_Å": 4.32, "neighbours": 4, "J_meV": -3.5}, {"pair": "Co–Co", "distance_Å": 4.47, "neighbours": 4, "J_meV": 0.6}, {"pair": "Co–Co", "distance_Å": 5.03, "neighbours": 2, "J_meV": 10.9}, {"pair": "Co–Co", "distance_Å": 5.03, "neighbours": 4, "J_meV": 1.4}, {"pair": "Co–Co", "distance_Å": 5.16, "neighbours": 4, "J_meV": 1.5}, {"pair": "Co–Co", "distance_Å": 5.16, "neighbours": 2, "J_meV": -0.1}, {"pair": "Co–Co", "distance_Å": 5.66, "neighbours": 8, "J_meV": 0.7}]}, "ground_state": {"method": "r²SCAN", "program": "dft", "energy_above_hull_meV_per_atom": 119, "magnetic_order": "ferromagnetic", "kind_of_order_is_decided_in_this_method": false}, "notes_on_the_results": {"notes": ["In this calculation it is a metal. The moment on Y (0.31 μB) counts as induced, and not as a spin. Induced moments are by Hirshfeld's partitioning.", "All of one atom's couplings add up to: Co +157 meV. The model fades them out between 12 and 24 Å, and each sum is of the faded ones, though the chief couplings are given whole.", "In the model this order is stable against every small turn, so no spiral, canting or other order lies lower.", "Moments this small change their size as they turn, which the model leaves out, so the temperatures may be wrong by a factor of two or more.", "The magnons are from linear spin-wave theory without anisotropy. The higher magnons would be broadened by the electrons' spin flips. The model holds these small moments at a fixed size, so its magnons may be far off.", "The response is on a k-mesh of 1,024 points, with a smearing of 0.1 eV.", "A metal's distant couplings converge slowly. In our test on 142 metals of up to 16 atoms, by the force theorem, a k-mesh 1.5 times as fine, with the couplings faded out by 36 Å, changed the mean-field temperature by a median 1%. It changed those stiffnesses and magnon speeds that we would give as values by a median 3%, and one in ten by over 14%, and it reversed the order's stability against small turns in 9 of the metals.", "The remaining notes are on the crystal's structure and ground state.", "Another structure of this formula, one built by analogy with a form of Sc₂Co₃Si, in space group P6_3/mmc, lies 31 meV per atom below the crystal.", "The magnetic order is undecided, since the lowest states are too close to rank with confidence."]}, "run_times": {"this_property": ["r²SCAN single point (6 atoms, 196 k-points, spin-polarised, light settings): 7 s on 4 vCPUs (AMD EPYC).", "r²SCAN single point with exchange couplings (6 atoms, 1,024 k-points, spin-polarised): 9.9 min on 8 vCPUs (Intel Xeon).", "UppASD, classical Heisenberg Monte Carlo temperature scan with the model's ground state and spin waves (3 spins and 2,808 couplings per cell, supercells of some thousands of spins): 5.8 min on 4 vCPUs (AMD EPYC).", "Together these used 1.7 vCPU-hours."]}}